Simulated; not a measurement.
{"formula": "Ca3In2As4", "space_group": "Pnnm", "property": "point defect", "of": {"defect": "In on Ca's site", "site": ["Ca", "2a", 0, 0, 0]}, "method": {"name": "DD-RSH-CAM supercell at one k-point, with the atoms held where r²SCAN+rVV10 left them after a search in PBEsol, and corrected for its size", "program": "VASP 6.6.1, with our DFT code for the band gap and the permittivities, and pydefect 0.10.1 for the correction"}, "notes": ["Charges from +1 to −1 were calculated, in a supercell of 72 atoms whose images lie 10.9 Å apart. There, at one mean-value k-point, away from Γ, VASP relaxed eleven defect structures with PBEsol, and then, with r²SCAN+rVV10, the best at each charge that the defect held. A relaxation stops, often at its first step in the second functional, once it is predicted to gain under 4 meV more in the first or 8 meV in the second, and that gain is counted. One that runs out of steps may have up to 50 meV left. The size correction (after Kumagai and Oba) uses a static permittivity of 16 to 24 by axis. Of two sites it is on the one that is lowest at a charge of +1, by 0.19 eV in PBEsol. Its other charges were started only there, and on another site its levels may differ.", "VASP then ran DD-RSH-CAM on four of the defect's structures and on the perfect cell, with the atoms held. Those are the states that were stable in r²SCAN or might become so, and the hybrid hasn't tested any other charge. The valence-band top is the perfect cell's highest level, moved by r²SCAN's step from its k-point to the true top, and the gap of 0.9 eV is DD-RSH-CAM's by our DFT code. DD-RSH-CAM's share of exact exchange falls from 100% at short range to 10% at long range, which is the inverse of the crystal's electronic permittivity, and is half way between at 0.4 Å.", "Only the nearest neighbours are listed, so longer bonds may be left out."], "caution": "Some of these results are doubtful; see the notes after them.", "structure": {"cell": {"a": 6.606, "b": 16.095, "c": 4.314}, "sites": [["Ca", "2a", 0, 0, 0], ["Ca", "4g", 0.2779, 0.1954, 0], ["In", "4g", 0.14, 0.4117, 0], ["As", "4g", 0.2289, 0.827, 0], ["As", "4g", 0.2576, 0.5708, 0]], "relaxed_in": "r²SCAN+rVV10", "starting_structure": "a calculated one from the Materials Project"}, "values": {"host_band_gap_eV": 0.95}, "ground_state": {"method": "r²SCAN+rVV10", "program": "our DFT code", "energy_above_hull_meV_per_atom": 0, "magnetic_order": "none"}, "notes_on_the_results": {"notes": ["As the Fermi level rises through the gap, the defect's charge seems to go from +1 to 0, then −1. (+1/0) isn't settled: at a charge of 0, the study in r²SCAN, with self-interaction taken out, traps its electron, and the hybrid binds it less than that study does, and by under 0.6 eV if at all, on a structure from that study. Whatever that state's energy, the charges +1 and −1 cross 0.82 eV above the valence-band top and 0.13 eV below the conduction-band bottom, so the donor level is at least that deep. (0/−1) isn't settled: at a charge of 0, the study in r²SCAN, with self-interaction taken out, traps its electron, and the hybrid binds it less than that study does, and by under 0.6 eV if at all, on a structure from that study. The charge of −1 may not be stable at all, since the state at a charge of 0 may lie lower.", "Counting from the valence-band top, the study from r²SCAN+rVV10's energies, in HSE06's gap of 0.9 eV, has (+1/0) at 0.47 eV; (0/−1) unsettled at 0.81 eV. That puts (+1/0) 0.41 eV below HSE06's conduction-band bottom. That study's energy at a charge of 0 isn't plain r²SCAN's, whose self-interaction tends to spread a carrier. The trapped electron's energy is taken from its orbital, as calculated in the same structure without that carrier. Not all of that study's levels are settled.", "At a charge of +1, it has 6 As at 2.82 to 3.16 Å and 4 In at 3.56 Å, where Ca had 6 As at 2.92 to 3.17 Å and 4 In at 3.51 Å. At a charge of −1, it has 6 As at 2.95 to 3.24 Å, 2 Ca at 3.48 Å and 4 In at 3.53 Å, where Ca had 6 As at 2.92 to 3.17 Å, 4 In at 3.51 Å and 2 Ca at 3.64 Å.", "With self-interaction taken out, the study in r²SCAN traps an electron 0.41 eV from the conduction-band bottom, at a charge of 0. Methods can differ by half an eV or more on such a carrier, even on one structure.", "These further numbers aren't settled. A state at a charge of 0 isn't counted, since a carrier is bound less than in r²SCAN with its self-interaction taken out. If it is counted, then by DD-RSH-CAM's own states, at +1, 0 and −1, (+1/0) lies 0.24 eV below the conduction-band bottom, and (0/−1) lies 0.03 eV below the conduction-band bottom.", "The study in r²SCAN has these doubts, which the hybrid hasn't tested. A separate search, for the crystal's doping limits, found this defect lower, with a formation energy at the valence-band top of 1.59 eV at a charge of −1, though perhaps on another site. So a stable charge or a level may be missing or wrong here.", "The remaining notes are on the crystal's structure and ground state.", "Learned potentials relaxed some other structures of this formula and put them higher, and DFT didn't calculate them, so one may still be lower.", "At its size, the gap in r²SCAN+rVV10 is typically 20 to 40% too narrow, by our tests, and can be under half the real one."], "on_the_method": {"known_error": "This sort of defect wasn't checked systematically, but donors' levels deeper than 0.1 eV were 0.4 eV from measured ones on average, and anion vacancies' 0.2 eV."}}, "run_times": {"this_property": ["Our DFT code, r²SCAN DFPT permittivity and Born charges with their ground state (18 atoms, 84 k-points, further k-points of its own for the field's response): 2.5 min on 16 vCPUs (AMD EPYC).", "Our DFT code, RPA@r²SCAN dielectric matrix at one q-point with its ground state (18 atoms, 2 k-points, 1,913 empty bands, 150 eV screening cutoff): 2.8 min on 16 vCPUs (Intel Xeon).", "Our DFT code, DD-RSH-CAM single point (18 atoms, 32 k-points): 2.8 min on 32 vCPUs (Intel Xeon).", "Our DFT code, DD-RSH-CAM's screened stand-in single point with band energies (18 atoms, 32 k-points, bands at 1 k-point): 2.5 min on 32 vCPUs (Intel Xeon).", "Our DFT code, r²SCAN single point, 2 runs (18 atoms): 15 s (24 k-points) and 22 s (84 k-points) on 4 vCPUs (AMD EPYC).", "Our DFT code, r²SCAN single point with band energies (18 atoms, 48 k-points, bands at 90 k-points): 24 s on 16 vCPUs (AMD EPYC).", "Our DFT code, r²SCAN single point with band energies (18 atoms, 48 k-points, bands at 4 k-points): 20 s on 4 vCPUs (AMD EPYC).", "Our DFT code, HSE06 single point with band energies (18 atoms, 32 k-points, bands at 1 k-point): 1.9 min on 32 vCPUs (Intel Xeon).", "Our DFT code, r²SCAN single point with band energies (18 atoms, 64 k-points, bands at 4 k-points): 21 s on 4 vCPUs (AMD EPYC).", "Our DFT code, r²SCAN DFPT Γ-point phonons, permittivity and Born charges with their ground state (18 atoms, 84 k-points, further k-points of its own for the field's response): 8.8 min on 16 vCPUs (Intel Xeon).", "pydefect, finite-size charge corrections, 19 runs: 2 to 3 s each on 4 vCPUs, summing to 51 s.", "Its runs, timed or not, include those on the perfect crystal, and the semilocal search for the defect's structures."]}}